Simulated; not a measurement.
{"reaction": "AlMe2Et → AlMe2 + Et", "what": "Loss of Et from ethyldimethylaluminium as a radical, in the gas", "ligands": {"Me": "methyl", "Et": "ethyl"}, "about": "Each species is calculated as one uncharged molecule in vacuum, in its lowest form found, whatever its form in a real solid, liquid or vapour. Molecules are chosen to fill series, and some have never been made.", "series": ["Loss of Et from MMe2Et as a radical, in the gas", "Loss of X from AlMe2X as a radical, in the gas", "Loss of Et from AlEtZ2 as a radical, in the gas"], "method": {"program": "The DFT code, in Gaussian basis sets, with all electrons and scalar relativity (X2C).", "structures": "Shapes, conformers and spins were searched with the learned potential OrbMol-v2. The lowest few of each spin were then relaxed in PBE0-D3(BJ), which also gave the harmonic vibrations. That used x2c-TZVPPall on C and H, and the energies' basis on other atoms.", "energies": "Single points on those structures, each with a search for lower electronic states, in x2c-TZVPPall (quadruple zeta from K on) with added diffuse functions, and with no counterpoise correction. Open shells are unrestricted, and so is a singlet where that lowers it. Each species has the spin that is lowest in ωB97M-V, which is the main method. ωB97M(2) is a double hybrid.", "CCSD(T)": "On restricted Hartree–Fock orbitals, in x2c-TZVPPall, plus MP2's change on going to x2c-QZVPPall with added diffuse functions. Hf to Hg instead have cc-pwCVTZ-PP and cc-pwCVQZ-PP, with core potentials. The valence is correlated, with any shells just under it, and the rest is frozen. It isn't extrapolated to a complete basis.", "thermal_terms": "An ideal gas at 1 bar, of rigid rotors with PBE0-D3(BJ)'s unscaled harmonic vibrations. The entropy of modes under about 100 cm⁻¹ is damped by Grimme's formula. Only one conformer counts, so entropies and free energies of floppy molecules are rough. All the methods share these terms, and the spin–orbit shift.", "charges_and_bond_orders": "Intrinsic charges and spin populations come from the DFT code's own form of intrinsic atomic orbitals, and bond orders are Wiberg–Mayer indices in similar orbitals.", "spin_orbit_coupling": "Only degenerate radicals' first-order lowering is counted, from their PBE0 orbitals, or for a free atom from the DFT code's built-in PBE atom."}, "check_against_measurements": "This reaction counts as unchecked, as the check had too few cases like it. On 36 measured main-group bond enthalpies (nearly all to H, halogens or alkyls, and none of them to Ga or In), ωB97M-V is off by a mean of 10 kJ/mol (3.1%), and passes the marks that were set beforehand.", "check_of_the_search": "Of 139 random reactions that were searched again, with 2.5 times the effort and other random starts, 0 of 263 species and 2 of 32 saddles came out over 4 kJ/mol lower. The largest fall in a barrier was 41 kJ/mol (13%). The reaction enthalpies moved by a mean of 0.1 kJ/mol (0.04%). That leaves out 1 whose repeat hadn't ended.", "products_less_reactants": {"enthalpy_at_298_K_kJ_per_mol": {"ωB97M-V": 330.5, "PBE0-D3(BJ)": 304.3, "r²SCAN-D4": 291.5, "ωB97M(2)": 327.4, "CCSD(T)": 321.8}, "agreement": "The 5 values agree on its sign. They span 39 kJ/mol, or 12% of ωB97M-V's.", "its_parts_kJ_per_mol": {"ωB97M-V electronic energy": 343.0, "spin–orbit shift": 0.0, "PBE0-D3(BJ) zero-point energy": -15.4, "heating to 298 K": 2.9}, "PBE0-D3(BJ)_entropy_at_298_K_J_per_mol_K": 168, "ωB97M-V_Gibbs_energy_at_1_bar_kJ_per_mol": {"298 K": 280, "500 K": 245, "700 K": 210}, "D3(BJ)_dispersion's_part_of_PBE0's_value_kJ_per_mol": 7.3}, "the_broken_bond_in_PBE0-D3(BJ)": {"ligand": "Et", "distances_Å": {"Al–C": 1.965}, "bond_order": 0.81, "relaxed_force_constant_N_per_m": 219, "ligand's_intrinsic_charge_e": -0.38, "ligand's_Bader_charge_e": -0.76, "electronic_energy_to_part_the_unrelaxed_fragments_kJ_per_mol": 357, "their_relaxation_afterwards_kJ_per_mol": {"the rest": -1, "the ligand": -40}}, "ceilings_on_the_rate": {"method": "A rough ceiling, as no path was searched: the equilibrium constant, times the rate at which the two products would rejoin if every collision of hard spheres 5 Å across did so, and at most kT/h. A barrier to rejoining, a change of spin or the need to line up makes the real rate lower, perhaps by powers of ten. It's the forward rate alone, in the high-pressure limit, so a small molecule at a reactor's pressure can be far slower, and a surface far faster. The rates aren't checked against measurements, and an error of 10 kJ/mol changes one 8-fold at 300 °C. The methods share their entropies, whose error can be tenfold too, and isn't in the spread.", "200 °C": {"log10_of_the_rate_per_s": {"ωB97M-V": -17.6, "PBE0-D3(BJ)": -14.7, "r²SCAN-D4": -13.3, "ωB97M(2)": -17.3, "CCSD(T)": -16.7}, "spread_across_methods_in_powers_of_ten": 4.3, "in_ωB97M-V": {"set_by": "the products' parting", "ΔH_kJ_per_mol": 330, "log10_of_the_prefactor_of_exp(−ΔH/RT)_per_s": 18.8}}, "300 °C": {"log10_of_the_rate_per_s": {"ωB97M-V": -11.3, "PBE0-D3(BJ)": -8.9, "r²SCAN-D4": -7.7, "ωB97M(2)": -11.0, "CCSD(T)": -10.5}, "spread_across_methods_in_powers_of_ten": 3.6, "in_ωB97M-V": {"set_by": "the products' parting", "ΔH_kJ_per_mol": 329, "log10_of_the_prefactor_of_exp(−ΔH/RT)_per_s": 18.7}}, "400 °C": {"log10_of_the_rate_per_s": {"ωB97M-V": -6.8, "PBE0-D3(BJ)": -4.8, "r²SCAN-D4": -3.8, "ωB97M(2)": -6.6, "CCSD(T)": -6.1}, "spread_across_methods_in_powers_of_ten": 3.0, "in_ωB97M-V": {"set_by": "the products' parting", "ΔH_kJ_per_mol": 328, "log10_of_the_prefactor_of_exp(−ΔH/RT)_per_s": 18.7}}}, "species": [{"species": "AlMe2Et", "name": "ethyldimethylaluminium", "formula": "C4H11Al", "spin": "singlet", "starts_relaxed": {"by the learned potential": 24, "by DFT, until clearly higher": 2}, "in_PBE0-D3(BJ)": {"bonds_to_the_centre": [{"ligand": "Me", "count": 2, "distances_Å": {"Al–C": 1.958}, "bond_order": 0.83, "relaxed_force_constant_N_per_m": 225, "ligand's_intrinsic_charge_e": -0.39}, {"ligand": "Et", "count": 1, "distances_Å": {"Al–C": 1.965}, "bond_order": 0.81, "relaxed_force_constant_N_per_m": 219, "ligand's_intrinsic_charge_e": -0.38}], "angles_degrees": {"C–Al–C": [120]}, "centre's_charge_e": {"intrinsic": 1.17, "Bader": 2.29}, "dipole_moment_D": 0.1, "highest_filled_level_eV": -7.08, "orbital_gap_eV": 6.63, "zero_point_energy_kJ_per_mol": 353.7, "entropy_at_298_K_J_per_mol_K": 399, "strongest_harmonic_infrared_bands_[cm⁻¹,km/mol]": [[684, 75], [704, 119], [748, 157], [1216, 69], [3029, 60]], "atoms_Å": "Al 0.000 0.000 0.000; C -1.212 -1.406 0.624; H -1.972 -1.634 -0.131; H -1.759 -1.080 1.515; H -0.702 -2.338 0.874; C -0.721 1.736 -0.547; H -0.802 2.397 0.323; H -0.079 2.249 -1.268; H -1.724 1.660 -0.975; C 2.795 0.810 -0.626; C 1.940 -0.307 -0.030; H 2.540 0.997 -1.672; H 2.650 1.755 -0.097; H 3.865 0.583 -0.593; H 2.254 -0.511 1.003; H 2.128 -1.253 -0.555"}}, {"species": "AlMe2", "name": "dimethylaluminium", "formula": "C2H6Al", "spin": "doublet", "⟨S²⟩_in_ωB97M-V": 0.751, "starts_relaxed": {"by the learned potential": 16, "by DFT, until clearly higher": 1}, "in_PBE0-D3(BJ)": {"bonds_to_the_centre": [{"ligand": "Me", "count": 2, "distances_Å": {"Al–C": 1.969}, "bond_order": 0.87, "relaxed_force_constant_N_per_m": 207, "ligand's_intrinsic_charge_e": -0.38}], "angles_degrees": {"C–Al–C": [118]}, "centre's_charge_e": {"intrinsic": 0.76, "Bader": 1.49}, "centre's_intrinsic_spin_population": 0.82, "dipole_moment_D": 0.43, "highest_filled_level_eV": -4.98, "orbital_gap_eV": 3.22, "zero_point_energy_kJ_per_mol": 182.5, "entropy_at_298_K_J_per_mol_K": 312, "strongest_harmonic_infrared_bands_[cm⁻¹,km/mol]": [[672, 60], [738, 74], [1185, 15], [3021, 20], [3096, 20]], "atoms_Å": "Al 0.000 0.000 0.000; C 1.318 0.238 1.444; H 0.907 0.658 2.362; H 1.767 -0.732 1.685; H 2.128 0.891 1.100; C 0.656 -0.666 -1.733; H 1.182 -1.616 -1.586; H -0.125 -0.820 -2.479; H 1.383 0.043 -2.143"}}, {"species": "Et", "name": "ethyl radical", "formula": "C2H5", "smiles": "[CH2]C", "spin": "doublet", "⟨S²⟩_in_ωB97M-V": 0.753}], "run_times": ["search over shapes, conformers and spins, with the learned potential OrbMol-v2, 3 runs (7 to 16 atoms): 14 to 60 s each on 4 vCPUs (AMD EPYC, Intel Xeon).", "PBE0-D3(BJ) relaxations and vibrations, in the DFT code, 3 runs (7 to 16 atoms): 20 to 99 s each on 4 vCPUs (AMD EPYC).", "single points in four functionals, with PBE0's charges and bond orders, in the DFT code, 3 runs (7 to 16 atoms): 19 to 90 s each on 4 vCPUs (AMD EPYC).", "CCSD(T) in a triple-zeta basis, and MP2 in a quadruple-zeta one, in the DFT code (16 atoms): 47 s on 16 vCPUs (AMD EPYC).", "CCSD(T) in a triple-zeta basis, and MP2 in a quadruple-zeta one, in the DFT code (9 atoms): 18 s on 8 vCPUs (AMD EPYC).", "CCSD(T) in a triple-zeta basis, and MP2 in a quadruple-zeta one, in the DFT code (7 atoms): 9 s on 4 vCPUs (AMD EPYC).", "PBE0-D3(BJ) single points of the two unrelaxed fragments, in the DFT code (9 atoms): 7 s on 4 vCPUs (AMD EPYC)."]}